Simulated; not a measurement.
{"formula": "La4Cu3Sb8", "space_group": "P-4m2", "property": "Bader charges", "method": {"name": "r²SCAN+rVV10, with Bader's analysis of the density", "program": "our DFT code", "known_error": "In our tests on over 100 crystals, our DFT code's and VASP's mean charges of an element differed by 0.01 e in the median, and by about 0.3 e at most, in perchlorates, where our DFT code's match a calculation with all the electrons."}, "notes": ["Sites are numbered by element in the order of the structure's list, and are given only where an element's atoms differ by 0.05 e or more.", "A Bader charge is not an oxidation state: in a salt it's usually smaller, and in an alloy it also counts how the atoms share the space.", "Our own script averages the atoms' charges, and gives any maximum of the density on a bond between two like atoms of a non-metal or metalloid to those atoms.", "Electrons between the atoms, as in an electride, count as an atom's unless the density has a maximum there.", "The values leave out spin–orbit coupling."], "values": {"mean_charges_e": {"La": 1.51, "Cu": -0.16, "Sb": -0.69}, "charges_of_unlike_sites_e": {"Cu1": -0.1, "Cu2": -0.1, "Cu3": -0.29, "Sb1": -0.56, "Sb2": -0.55, "Sb3": -0.83, "Sb4": -0.84}, "mean_basin_volumes_Å3": {"La": 22.7, "Cu": 15.2, "Sb": 31.8}}, "structure": {"cell": {"a": 4.386, "c": 20.33}, "sites": [["La", "2g", 0, 0.5, 0.1266], ["La", "2g", 0, 0.5, 0.6158], ["Cu", "1a", 0, 0, 0], ["Cu", "1b", 0.5, 0.5, 0], ["Cu", "1c", 0.5, 0.5, 0.5], ["Sb", "2e", 0, 0, 0.2544], ["Sb", "2f", 0.5, 0.5, 0.2552], ["Sb", "2g", 0, 0.5, 0.4356], ["Sb", "2g", 0, 0.5, 0.9264]], "relaxed_in": "r²SCAN+rVV10", "starting_structure": "a calculated one from the Alexandria database"}, "ground_state": {"method": "r²SCAN+rVV10", "program": "our DFT code", "energy_above_hull_meV_per_atom": 3, "magnetic_order": "none"}, "run_times": {"this_property": ["Our DFT code, r²SCAN+rVV10 single point with Bader charges (15 atoms, 256 k-points): 41 s on 16 vCPUs (Intel Xeon)."]}}